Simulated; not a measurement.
{"formula": "SrY2In2", "space_group": "P4/mbm", "property": "magnetic ground state among collinear orders", "method": {"name": "r²SCAN", "program": "dft", "known_error": "On metals with no moment on V to Ni or in an f shell in our tests, it told rightly whether a magnet has a net moment or is an antiferromagnet in 4 of 7, gave moments to 7 of 18 that have no magnetic order, and made weak magnets' moments several times too large. Its competing phases and elements may have used any of our builds. Put on one zero, their energies agreed within 0.13 meV per atom in nine of ten, but about one magnetic run in fifty ended in another state."}, "notes": ["The moments are spins alone, and a site's is that within a sphere whose radius is about 0.4 of its atom's shortest bond.", "The polarisation is averaged over about 0.1 eV.", "r²SCAN can give a metal moments that are too large, or that the real one lacks, and can choose the wrong order."], "caution": "Some of these results are doubtful; see the notes after them.", "structure": {"cell": {"a": 8.789, "c": 4.009}, "sites": [["Sr", "2a", 0, 0, 0], ["Y", "4h", 0.1728, 0.6728, 0.5], ["In", "4g", 0.3777, 0.8777, 0]], "relaxed_in": "r²SCAN", "starting_structure": "a calculated one from the Alexandria database"}, "values": {"magnetic_order": "ferromagnetic", "kind_of_order_is_decided_in_this_method": false, "net_moment_μB_per_formula_unit": 1.22, "magnetisation_T": 0.092, "site_moments_μB": {"Sr": 0.13, "Y": 0.19}, "spin_polarisation_at_fermi_level_percent": 9, "list_of_orders": [{"order": "parallel spins", "energy_meV_per_magnetic_atom": 0}, {"order": "spins opposed in none of the Y–Y pairs at 4.04 Å, none at 4.59 Å and 1/3 at 6.49 Å (0.2 μB on only 3/4 of the Y)", "energy_meV_per_magnetic_atom": 6.2}, {"order": "spins opposed in none of the Y–Y pairs at 4.04 Å, half at 4.59 Å and all at 6.49 Å (0.2 μB on only half of the Y)", "energy_meV_per_magnetic_atom": 11.6}, {"order": "spins opposed in all of the Y–Y pairs at 4.04 Å and all at 6.49 Å (0.2 μB on only half of the Y)", "energy_meV_per_magnetic_atom": 18.2}]}, "ground_state": {"method": "r²SCAN", "program": "dft", "energy_above_hull_meV_per_atom": 110}, "notes_on_the_results": {"notes": ["By their coarse meshes of k-points, the list's energies can be several meV off.", "The magnetic order is undecided, since a rougher run with opposed spins, which are slight within the atomic spheres, ended near or below parallel spins and wasn't followed up. The values are for the lowest of the other states.", "No state is clearly lower than this one, of those found from 13 collinear starts. The list's distances and energies, per Y, are from rougher runs with fewer k-points, on the structure relaxed from parallel spins. With the two compared states relaxed and with the full k-points, the best other state lies 4.6 meV per Y higher. The list leaves out the state without moments, which lies at +32. One rougher run, whose opposed spins are slight within the atomic spheres, ended 0.7 meV per Y above parallel spins, and isn't counted among the other states. So parallel spins may lead by less or not at all."]}}